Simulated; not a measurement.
{"formula": "Ca2MgIn9", "space_group": "P4/mmm", "property": "optical response and colour of a metal", "method": {"name": "r²SCAN", "program": "dft", "known_error": "In our tests on 21 metals, its reflectance near 633 nm missed the measured one by 4 percentage points in the median, but by 19 to 28 in copper, TiN and AuAl₂, and in an earlier test by 38 in VN."}, "notes": ["The spectrum is that of independent particles, without local fields or spin–orbit coupling. The free electrons' damping isn't calculated, but taken as 0.1 eV. The transitions between bands are smeared by 0.1 eV, and their lifetimes, which would smooth peaks and dips, are left out.", "A reflectance is a flat surface's at normal incidence, and the colour is that of its mirror reflection in daylight. They and ε are means over polarisations. The film is free-standing and has that mean ε, and the sunlight is AM1.5G. The sphere is far smaller than the wavelength, and a value for a range is a mean over photon energy.", "The lowest plasmon is taken as the first energy at which ε₁ rises through zero with an ε₂ under 2, or under 5 if that zero is sharp. The strongest peak of energy loss can lie far higher. Over 8 eV ε₁ often grazes zero, so the plasmon can be many eV wide, and another zero could have counted. Its energy hasn't been tested against measurement."], "structure": {"cell": {"a": 4.67, "c": 13.894}, "sites": [["Ca", "2g", 0, 0, 0.3278], ["Mg", "1a", 0, 0, 0], ["In", "1c", 0.5, 0.5, 0], ["In", "2e", 0, 0.5, 0.5], ["In", "2h", 0.5, 0.5, 0.3368], ["In", "4i", 0, 0.5, 0.1575]], "relaxed_in": "r²SCAN", "starting_structure": "a calculated one from the Alexandria database"}, "values": {"unscreened_plasma_energy_of_free_electrons_eV": 6.79, "least_unscreened_plasma_energy_over_polarisations_eV": 6.11, "polarisation_of_plasmon_and_onset": "across c", "lowest_plasmon_eV": 11.44, "interband_onset_eV": null, "reflectance_percent": {"450 nm": 82, "550 nm": 85, "633 nm": 85, "650 nm": 85}, "permittivity_at_633_nm": {"ε1": -31, "ε2": 17}, "interband_ε2": {"0.5 eV": 87, "0.75 eV": 85, "1 eV": 73, "1.25 eV": 48, "1.5 eV": 34, "2 eV": 15, "3 eV": 5.8, "5 eV": 2.8}, "plasmonic_quality_−ε1/ε2_at_633_nm": 1.8, "colour_CIELAB": {"L*": 94, "a*": -1, "b*": 2, "C*": 2}, "sunlight_absorbed_by_an_opaque_piece_percent": 16, "daylight_through_a_10_nm_film_percent": 19, "width_of_hyperbolic_range_eV": 0.0, "absorption_of_a_small_sphere_in_water_um2_per_um3": {"400 to 700 nm": 8.0, "700 to 1350 nm": 1.6}, "mean_interband_ε2_from_800_to_2500_nm": 64}, "ground_state": {"method": "r²SCAN", "program": "dft", "energy_above_hull_meV_per_atom": 25, "magnetic_order": "none"}, "notes_on_the_results": {"notes": ["The free electrons' plasma energy is 6.79 eV (7.1 across c and 6.1 along c). The plasmon is given for light polarised across c, where the crystal conducts best. With the transitions between bands, the lowest plasmon lies at 11.44 eV, where that polarisation's ε₁ rises through zero and ε₂, with the free electrons' part, is 0.11.", "For light polarised across c, the ε₂ of the transitions between bands is already over 1 at 0.3 eV, the lowest energy that is looked at, so no onset is given. A clear window, in which it stays under 1 just above the plasmon, is looked for only where the plasmon lies under 5 eV.", "The absorption of a small sphere of it in water has no strong, clear peak between 0.5 and 5 eV, but rises to 150 μm² per μm³ by 5 eV. The sphere's plasmon needs ε₁ near −3.5 and a small ε₂."]}, "run_times": {"this_property": ["r²SCAN single point with independent-particle optics (12 atoms, 196 k-points, 98-point k-mesh for the optics, 170 bands, k·p interpolation between the k-points): 75 s on 4 vCPUs (AMD EPYC)."]}}